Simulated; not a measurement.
{"formula": "Mg5Ga3", "space_group": "Cmmm", "property": "Bader charges", "method": {"name": "r²SCAN, with Bader's analysis of the density", "program": "our DFT code", "known_error": "In our tests on over 100 crystals, our DFT code's and VASP's mean charges of an element differed by 0.01 e in the median, and by about 0.3 e at most, in perchlorates, where our DFT code's match a calculation with all the electrons."}, "notes": ["Sites are numbered by element in the order of the structure's list, and are given only where an element's atoms differ by 0.05 e or more.", "A Bader charge is not an oxidation state: in a salt it's usually smaller, and in an alloy it also counts how the atoms share the space.", "Our own script averages the atoms' charges, and gives any maximum of the density on a bond between two like atoms of a non-metal or metalloid to those atoms.", "Electrons between the atoms, as in an electride, count as an atom's unless the density has a maximum there."], "structure": {"cell": {"a": 8.058, "b": 8.829, "c": 4.359}, "sites": [["Mg", "2a", 0, 0, 0], ["Mg", "4e", 0.25, 0.25, 0], ["Mg", "4h", 0.2815, 0, 0.5], ["Ga", "2b", 0.5, 0, 0], ["Ga", "4j", 0, 0.22, 0.5]], "relaxed_in": "r²SCAN", "starting_structure": "a calculated one from the Alexandria database"}, "values": {"mean_charges_e": {"Mg": 1.42, "Ga": -2.37}, "charges_of_unlike_sites_e": {"Mg1": 1.32, "Mg2": 1.43, "Mg3": 1.47, "Ga1": -1.96, "Ga2": -2.57}, "mean_basin_volumes_Å3": {"Mg": 7.7, "Ga": 38.9}}, "ground_state": {"method": "r²SCAN", "program": "our DFT code", "energy_above_hull_meV_per_atom": 53, "magnetic_order": "none"}, "notes_on_the_results": {"notes": ["The remaining notes are on the crystal's structure and ground state.", "Another structure of this formula, one built by analogy with a form of Ca₅Ga₃, in space group I4/mcm, lies 23 meV per atom below the crystal."]}, "run_times": {"this_property": ["Our DFT code, r²SCAN single point with Bader charges (8 atoms, 588 k-points): 45 s on 4 vCPUs (Intel Xeon)."]}}